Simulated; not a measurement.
{"formula": "La4Bi2O9", "space_group": "P1", "property": "Seebeck coefficient against doping and temperature", "of": {"carriers": "holes"}, "method": {"name": "Boltzmann equation at a constant relaxation time, on HSE06's bands with spin–orbit coupling, as our own script fitted them to its levels and r²SCAN's", "program": "The DFT code and BoltzTraP2 26.3.1", "known_error": "In our only tests with gaps over 1 eV in r²SCAN, on three oxides and TiCoSb, whose gaps reach 2.2 eV, it fell short of all 14 measured coefficients, typically by a third. Our checks add no k-points between the lines that a note describes, so a value can occasionally be off by several times what they show, above all where many bands cross near an edge, as in a supercell."}, "notes": ["Each mass is that of one parabolic band with as many holes and the same conductivity or Seebeck coefficient.", "While one sign of carrier conducts, the coefficient depends on how the relaxation time changes with energy, and not on its length. The second set of values has scattering in proportion to the density of states, which in doped crystals missed measurements by more, nearly always falling short, and sometimes had the wrong sign.", "The highest power factor is sought among the dopings of 10¹⁷ to 10²¹ per cm³ that give the coefficient the carriers' own sign, and leave the Fermi level within 0.5 eV of the gap.", "Doping only moves the Fermi level in the static crystal's bands, which is crude at 10²¹ per cm³. Phonon drag and polarons are left out, and whether the crystal can be so doped or so heated isn't calculated.", "The remaining notes are on the crystal's structure and ground state.", "With spin–orbit coupling a gap in r²SCAN is usually too narrow, so it needn't be nearer the real one than the gap without."], "caution": "Some of these results are doubtful; see the notes after them.", "values": {"net_doping_per_cm3": [1e+18, 1e+19, 1e+20, 1e+21], "seebeck_coefficient_microvolt_per_K": {"300 K": [668, 470, 271, 79], "600 K": [721, 523, 324, 126], "900 K": [750, 552, 353, 154]}, "seebeck_coefficient_with_scattering_by_density_of_states_microvolt_per_K": {"300 K": [659, 461, 262, 66], "600 K": [708, 510, 311, 112], "900 K": [738, 539, 340, 142]}, "seebeck_coefficient_by_axis_microvolt_per_K": {"best conducting": {"300 K": [662, 464, 264, 68], "600 K": [707, 508, 310, 108], "900 K": [732, 534, 335, 134]}, "second": {"300 K": [689, 491, 292, 104], "600 K": [753, 554, 356, 158], "900 K": [780, 582, 383, 181]}, "third": {"300 K": [599, 400, null, null], "600 K": [null, null, null, null], "900 K": [null, null, null, null]}}, "conductivity_over_relaxation_time_1e18_per_ohm_m_s": {"300 K": [0.008, 0.08, 0.8, 7.4], "600 K": [0.0072, 0.072, 0.72, 6.5], "900 K": [0.0063, 0.063, 0.63, 5.7]}, "conductivity_over_relaxation_time_by_axis_1e18_per_ohm_m_s": {"best conducting": {"300 K": [0.017, 0.17, 1.7, 15], "600 K": [0.015, 0.15, 1.4, 12], "900 K": [0.012, 0.12, 1.2, 10]}, "second": {"300 K": [0.0061, 0.061, 0.62, 7.1], "600 K": [0.0069, 0.069, 0.69, 7.3], "900 K": [0.007, 0.07, 0.7, 7.0]}, "third": {"300 K": [0.00038, 0.0038, null, null], "600 K": [null, null, null, null], "900 K": [null, null, null, null]}}, "fermi_level_below_the_valence_band_top_eV": {"300 K": [-0.15, -0.09, -0.02, 0.08], "600 K": [-0.33, -0.21, -0.09, 0.06], "900 K": [-0.54, -0.36, -0.18, 0.03]}, "conductivity_mass_in_electron_masses": {"300 K": [3.5, 3.5, 3.5, 3.8], "600 K": [3.9, 3.9, 3.9, 4.3], "900 K": [4.4, 4.5, 4.5, 4.9]}, "seebeck_mass_in_electron_masses": {"300 K": [3.9, 3.9, 3.7, 2.7], "600 K": [2.9, 2.9, 2.9, 2.4], "900 K": [2.4, 2.4, 2.4, 2.1]}, "highest_power_factor_over_relaxation_time_1e10_W_per_m_K2_s": {"300 K": 7.4, "600 K": 12, "900 K": 14}, "doping_at_that_power_factor_per_cm3": {"300 K": 3e+20, "600 K": 5e+20, "900 K": 7e+20}, "seebeck_coefficient_at_that_power_factor_microvolt_per_K": {"300 K": 175, "600 K": 182, "900 K": 187}, "gap_of_these_bands_eV": 3.46}, "structure": {"cell": {"a": 5.815, "b": 5.842, "c": 9.325, "alpha": 108.78, "beta": 93.94, "gamma": 92.45}, "sites": [["La", "1a", 0, 0, 0], ["La", "1a", 0.0092, 0.3597, 0.723], ["La", "1a", 0.0465, 0.6783, 0.3611], ["La", "1a", 0.5638, 0.4941, 0.0176], ["Bi", "1a", 0.4609, 0.8434, 0.7441], ["Bi", "1a", 0.6219, 0.0811, 0.3179], ["O", "1a", 0.1668, 0.598, 0.5796], ["O", "1a", 0.2702, 0.1703, 0.8591], ["O", "1a", 0.2928, 0.7077, 0.9003], ["O", "1a", 0.3832, 0.7468, 0.2599], ["O", "1a", 0.7608, 0.6578, 0.844], ["O", "1a", 0.7666, 0.1747, 0.8648], ["O", "1a", 0.8241, 0.8332, 0.1748], ["O", "1a", 0.837, 0.3302, 0.2028], ["O", "1a", 0.8519, 0.0498, 0.4926]], "relaxed_in": "r²SCAN", "starting_structure": "a calculated one from the Materials Project"}, "ground_state": {"method": "r²SCAN", "program": "dft", "energy_above_hull_meV_per_atom": 96, "magnetic_order": "none"}, "notes_on_the_results": {"notes": ["The bands are r²SCAN's, corrected by a fit to HSE06's own levels at 37 k-points. Near the edges the fit misses a point that is left out of it by about 2 meV, on average.", "The bands have a gap of 3.46 eV, against a gap of 2.77 eV in r²SCAN with spin–orbit coupling. HSE06 places f bands only roughly, so these results would be unreliable if the narrow f bands of La lay near a band edge, which this calculation doesn't tell.", "Within 0.3 eV of their top, the valence bands have maxima at the zone-boundary point k = (0.5, −0.5, 0.5) (one valley). Here k is in the reciprocal axes of the conventional cell. Valleys with a barrier of under 15 meV between them count as one. Where two bands cross, the interpolation can make the crossing look like a valley.", "The sums count the calculated bands' states within 1.2 eV of the band edges, with BoltzTraP2's limit on the Fermi function's argument (fd._FD_XMAX) set to 60. For the second set, our script finds the mean squared velocity at each energy in bins of 0.005 meV, on up to eight randomly shifted k-meshes.", "BoltzTraP2 interpolated the bands from 837 k-points that symmetry leaves distinct, and misses further points near the edges by about 1 meV. The crystal's lattice planes lie up to 8.8 Å apart, so each k-point near a band edge was put on a line of 12 across the zone, at right angles to those planes. As a check, the sums were repeated with lines of half as many, and with a Fourier series that is smoother from one line to the next, each time with other random shifts. That changes the given tables of Seebeck coefficients and conductivities by 1% or less, with a coefficient's size taken as at least 86 μV/K and at most 500. The values along an axis are null wherever it conducts under 2% as well as the best, since the fit's errors of a few meV can exceed the bands' own dispersion along it.", "The values without an axis are for grains of all orientations side by side. In so low a symmetry the axes are the conductivity's principal ones, which are found anew at each doping and temperature. It can conduct under 5% as well along the third as it does at best, so the coefficient there is of little use.", "The remaining notes are on the crystal's structure and ground state.", "The crystal's relaxation moved far from the starting structure.", "Without spin–orbit coupling, a wide gap in r²SCAN of an oxide of Bi is typically within about 10% of the measured edge of absorption."]}, "run_times": {"this_property": ["r²SCAN+SOC single point with band energies, 5 runs (15 atoms, 36 k-points): from 31 s (bands at 7 k-points) to 90 s (bands at 106 k-points) on 16 vCPUs (AMD EPYC), summing to 5.3 min.", "Gaussian-process model of a hybrid's correction to the bands, 3 runs: 1 to 3 s each on 4 vCPUs (AMD EPYC), summing to 6 s.", "HSE06+SOC single point with band energies, 2 runs (15 atoms, 12 k-points, light settings): 3.0 min (bands at 12 k-points) and 4.0 min (bands at 18 k-points) on 16 vCPUs (AMD EPYC).", "r²SCAN+SOC single point with band energies, 5 runs (15 atoms, 36 k-points): from 2.1 min to 3.1 min (both of those: bands at 110 k-points) on 16 vCPUs (Intel Xeon), summing to 13 min.", "BoltzTraP2, band interpolation and Boltzmann transport, 3 runs (15 atoms, 16 bands): from 28 s (837 irreducible k-points) to 36 s (420 irreducible k-points) on 4 vCPUs (AMD EPYC), summing to 98 s.", "BoltzTraP2, band interpolation and search for valleys (15 atoms, 16 bands, 291 irreducible k-points): 5 s on 4 vCPUs (AMD EPYC).", "Together these used 6.9 vCPU-hours."]}}